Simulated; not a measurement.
{"formula": "Pt3Si", "space_group": "Pnma", "property": "Seebeck coefficient against doping and temperature", "of": {"carriers": "electrons"}, "method": {"name": "Boltzmann equation at a constant relaxation time, on r²SCAN's bands with spin–orbit coupling", "program": "The DFT code and BoltzTraP2 26.3.1", "known_error": "In our tests on six undoped semimetals at 300 K, it had the wrong sign in four, and missed the measured coefficients by 9 to 177 μV/K. In later tests with the DFT code on ScAs and WSi₂, whose bands overlap by over 1 eV, it had the right signs, and missed their small coefficients by up to 7 μV/K. Our only test on a doped crystal whose bands overlap by over 0.1 eV in r²SCAN was Cu₃SbSe₄, which is really a semiconductor, and there it missed measured coefficients by up to 340 μV/K."}, "notes": ["BoltzTraP2 interpolated the bands from 783 k-points that symmetry leaves distinct, and misses further points near the edges by about 6 meV.", "Each mass is that of one parabolic band with as many electrons and the same conductivity or Seebeck coefficient. Those are of the electrons alone, and count the undoped crystal's own among them.", "The values without an axis are for grains of all orientations side by side.", "While one sign of carrier conducts, the coefficient depends on how the relaxation time changes with energy, and not on its length. The second set of values has scattering in proportion to the density of states, which in doped crystals missed measurements by more, nearly always falling short, and sometimes had the wrong sign. Among undoped semimetals it had the measured sign in CoSi, NbP, NbAs, TaAs and ScAs, but on r²SCAN's bands not in Fe₂VAl.", "Doping only moves the Fermi level in the static crystal's bands, which is crude at 10²¹ per cm³. Phonon drag and polarons are left out, and whether the crystal can be so doped or so heated isn't calculated."], "caution": "Some of these results are doubtful; see the notes after them.", "structure": {"cell": {"a": 5.656, "b": 7.574, "c": 5.54}, "sites": [["Pt", "4c", 0.0043, 0.25, 0.0796], ["Pt", "8d", 0.1807, 0.0482, 0.6867], ["Si", "4c", 0.4127, 0.25, -0.0023]], "relaxed_in": "r²SCAN", "starting_structure": "a calculated one from the Materials Project"}, "values": {"net_doping_per_cm3": [1e+18, 1e+19, 1e+20, 1e+21], "seebeck_coefficient_microvolt_per_K": {"300 K": [4, 4, 2, -11], "600 K": [6, 5, 4, -13], "900 K": [4, 4, 2, -13]}, "seebeck_coefficient_with_scattering_by_density_of_states_microvolt_per_K": {"300 K": [6, 6, 5, -5], "600 K": [2, 2, 2, -5], "900 K": [-2, -2, -2, -5]}, "seebeck_coefficient_by_axis_microvolt_per_K": {"a": {"300 K": [3, 3, 1, -22], "600 K": [-4, -4, -6, -31], "900 K": [-13, -13, -15, -35]}, "b": {"300 K": [6, 6, 5, -5], "600 K": [13, 13, 11, -1], "900 K": [15, 15, 14, 2]}, "c": {"300 K": [2, 2, 0, -10], "600 K": [3, 3, 2, -13], "900 K": [4, 3, 2, -12]}}, "conductivity_over_relaxation_time_1e18_per_ohm_m_s": {"300 K": [100, 100, 100, 110], "600 K": [110, 110, 110, 120], "900 K": [120, 120, 120, 120]}, "conductivity_over_relaxation_time_by_axis_1e18_per_ohm_m_s": {"a": {"300 K": [74, 74, 74, 81], "600 K": [83, 83, 83, 90], "900 K": [94, 94, 94, 100]}, "b": {"300 K": [130, 130, 130, 130], "600 K": [140, 140, 140, 140], "900 K": [150, 150, 150, 150]}, "c": {"300 K": [110, 110, 110, 110], "600 K": [120, 120, 120, 120], "900 K": [130, 130, 130, 130]}}, "undoped_seebeck_coefficient_microvolt_per_K": {"300 K": 4, "600 K": 6, "900 K": 4}, "undoped_seebeck_coefficient_with_scattering_by_density_of_states_microvolt_per_K": {"300 K": 6, "600 K": 2, "900 K": -2}, "undoped_seebeck_coefficient_by_axis_microvolt_per_K": {"a": {"300 K": 3, "600 K": -4, "900 K": -13}, "b": {"300 K": 6, "600 K": 13, "900 K": 15}, "c": {"300 K": 2, "600 K": 3, "900 K": 4}}, "undoped_conductivity_over_relaxation_time_1e18_per_ohm_m_s": {"300 K": 100, "600 K": 110, "900 K": 120}, "undoped_conductivity_over_relaxation_time_by_axis_1e18_per_ohm_m_s": {"a": {"300 K": 74, "600 K": 83, "900 K": 94}, "b": {"300 K": 130, "600 K": 140, "900 K": 150}, "c": {"300 K": 110, "600 K": 120, "900 K": 130}}, "undoped_carriers_of_each_sign_per_cm3": {"300 K": 8.6e+20, "600 K": 9.9e+20, "900 K": 1.2e+21}, "fermi_level_above_the_conduction_band_bottom_eV": {"300 K": [0.31, 0.31, 0.32, 0.38], "600 K": [0.31, 0.31, 0.32, 0.38], "900 K": [0.32, 0.32, 0.32, 0.38]}, "conductivity_mass_in_electron_masses": {"300 K": [0.63, 0.63, 0.63, 0.64], "600 K": [0.64, 0.64, 0.64, 0.66], "900 K": [0.67, 0.67, 0.68, 0.7]}, "seebeck_mass_in_electron_masses": {"300 K": [2.0, 2.0, 2.1, 2.2], "600 K": [2.0, 2.0, 2.0, 2.1], "900 K": [1.9, 1.9, 1.9, 1.9]}, "highest_power_factor_over_relaxation_time_1e10_W_per_m_K2_s": {"300 K": 1.4, "600 K": 1.9, "900 K": 2.0}, "doping_at_that_power_factor_per_cm3": {"300 K": 1e+21, "600 K": 1e+21, "900 K": 1e+21}, "seebeck_coefficient_at_that_power_factor_microvolt_per_K": {"300 K": -11, "600 K": -13, "900 K": -13}, "overlap_of_these_bands_eV": 0.63}, "ground_state": {"method": "r²SCAN", "program": "dft", "energy_above_hull_meV_per_atom": 72, "magnetic_order": "none"}, "notes_on_the_results": {"notes": ["The undoped crystal's own electrons and holes change the coefficient by 10 μV/K or more up to 10²¹ per cm³ at 300 K, up to 10²¹ at 600 K and up to 10²¹ at 900 K, and the second set's often at heavier doping and lower temperature too. Those values, of which some even have their sign reversed, hang on the overlap, and on giving electrons and holes the same relaxation time.", "The bands have an overlap of 0.63 eV, against an overlap of 0.69 eV without spin–orbit coupling. A narrow gap or an overlap can change much with the method, and these results with it.", "Within 0.3 eV of their bottom, the conduction bands have minima at a point near k = (0, 0, 0.15) (2 valleys), at a point near k = (0.14, 0.21, 0.28) (8 valleys, 0.21 eV higher) and at Γ (one valley, 0.23 eV higher). Here k is in the reciprocal axes of the conventional cell. Valleys with a barrier of under 15 meV between them count as one.", "If the real crystal has a gap, even HSE06 may leave it too narrow or closed, since the structure was relaxed without one, which can move the bonds that set it.", "The undoped values hang on the overlap, and the coefficient above all on the assumption that electrons and holes have the same relaxation time. At 900 K the two sets disagree even in its sign, so the bands alone don't settle it.", "The highest power factor is sought among the dopings of 10¹⁷ to 10²¹ per cm³ that give the coefficient the carriers' own sign, and leave the Fermi level within 0.5 eV of the overlap. At 300, 600 and 900 K it is still rising at one of those limits. At 300, 600 and 900 K its coefficient is under 100 μV/K in size, so the carriers' own conduction of heat would leave a poor thermoelectric."]}, "run_times": {"this_property": ["r²SCAN+SOC single point with band energies, 7 runs (16 atoms, 216 k-points): from 44 s (bands at 42 k-points) to 1.7 min (bands at 121 k-points) on 16 vCPUs (AMD EPYC), summing to 9.0 min.", "BoltzTraP2, band interpolation and Boltzmann transport (16 atoms, 19 bands, 783 irreducible k-points): 28 s on 4 vCPUs (AMD EPYC).", "BoltzTraP2, band interpolation and search for valleys (16 atoms, 19 bands, 783 irreducible k-points): 18 s on 4 vCPUs (Intel Xeon).", "Together these used 2.5 vCPU-hours."]}}